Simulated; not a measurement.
{"material": "amorphous B₅₀Si₅₀ oxide", "nominal_atomic_percent": {"B": 18.18, "O": 63.64, "Si": 18.18}, "how_its_cells_were_made": "The learned potential PET-MAD-S 1.6 cooled 6 melts of about 99 atoms (starting temperature 4300 to 4500 K) at 120 K/ps, with its pressure corrected to DFT's, to 45% of their starting temperature, and then to 300 K in a few ps. VASP, in r²SCAN+rVV10 without spin, then relaxed each glass's atoms and volume at 0 K. Springs kept the hot anions from pairing. So fast a quench leaves more disorder than a real glass has, and the composition may really crystallise or unmix.", "cell": "Number 6 of 6. One cell's values scatter about the glass's.", "atoms_in_the_cell": {"B": 18, "O": 63, "Si": 18}, "structure": {"method": "A learned potential's quench, last relaxed in r²SCAN+rVV10 by our DFT code.", "cubic_cell_side_angstrom": 11.407, "positions_angstrom": {"B": [[1.79, 3.39, 6.31], [10.28, 0.63, 3.69], [9.15, 2.52, 4.66], [1.61, 7.74, 3.93], [0.9, 8.36, 6.15], [7.43, 6.27, 11.33], [7.92, 2.83, 2.58], [1.98, 10.63, 1.93], [9.92, 8.44, 5.51], [0.29, 9.07, 1.03], [10.15, 9.82, 8.73], [7.68, 10.13, 0.91], [7.37, 4.98, 9.14], [6.75, 6.31, 7.01], [6.37, 2.88, 0.69], [0.15, 3.78, 8.22], [0.85, 9.32, 9.9], [9.76, 3.22, 6.85]], "O": [[4.25, 10.49, 5.1], [3.15, 10.46, 7.53], [6.45, 4.78, 3.36], [7.7, 1.15, 8.8], [4.41, 5.93, 2.18], [7.15, 6.02, 8.29], [10.48, 4.2, 7.47], [9.79, 7.98, 4.24], [1.65, 0.28, 1.12], [0.02, 2.16, 0.39], [6.78, 9.29, 1.6], [9.63, 10.92, 8.17], [1.79, 8.21, 7.17], [10.96, 8.18, 6.37], [9.38, 8.77, 9.14], [8.74, 3.81, 2.07], [0.64, 7.09, 3.22], [0.99, 3.51, 5.2], [2.35, 4.75, 3.32], [2.78, 10.79, 3.0], [5.31, 11.26, 2.76], [3.12, 3.14, 6.18], [8.13, 7.37, 10.95], [8.08, 2.33, 3.83], [4.69, 1.1, 6.7], [11.14, 4.29, 3.05], [5.59, 3.21, 5.34], [6.69, 8.74, 9.23], [9.69, 10.92, 4.19], [1.42, 9.4, 1.74], [1.31, 8.68, 4.88], [9.77, 1.98, 7.44], [6.79, 5.42, 5.98], [9.7, 6.28, 2.27], [4.41, 5.5, 4.79], [0.09, 3.62, 9.57], [6.95, 2.31, 1.79], [8.91, 9.23, 6.0], [10.28, 1.78, 4.44], [10.91, 0.57, 2.49], [5.74, 10.11, 7.23], [7.18, 10.25, 4.23], [5.56, 3.96, 0.9], [0.11, 9.8, 8.86], [2.9, 7.34, 3.78], [10.59, 8.65, 1.72], [6.58, 2.36, 10.85], [0.22, 9.13, 11.09], [6.29, 7.58, 6.81], [2.17, 9.06, 9.65], [1.41, 2.38, 2.72], [7.37, 5.18, 10.5], [3.88, 1.51, 4.23], [9.09, 3.42, 5.68], [7.9, 11.23, 1.74], [4.24, 8.22, 8.31], [10.52, 4.58, 0.41], [6.85, 6.22, 1.15], [7.54, 3.7, 8.72], [8.15, 9.98, 11.07], [9.2, 2.63, 10.49], [1.34, 3.52, 7.6], [8.1, 0.33, 6.23]], "Si": [[4.05, 11.37, 3.76], [0.64, 1.42, 1.67], [10.04, 4.74, 1.96], [4.33, 2.25, 5.61], [1.14, 3.72, 3.59], [5.84, 4.74, 4.87], [6.74, 10.54, 2.71], [5.83, 5.22, 1.9], [10.64, 3.25, 10.89], [5.77, 8.64, 7.92], [8.76, 0.73, 7.65], [7.76, 2.45, 9.76], [4.46, 10.91, 6.65], [3.49, 5.87, 3.51], [10.52, 7.52, 2.88], [2.82, 8.99, 8.15], [8.07, 8.7, 10.07], [8.45, 10.55, 5.17]]}}, "density": {"method": "The volume that VASP's r²SCAN+rVV10 gave after the learned potential's quench.", "known_error": "It was 4% from the measured density (root mean square) in 45 oxide glasses and dense films.", "caution": "Some of these results are doubtful; see the notes after them.", "g_per_cm3": 1.91, "notes_on_the_results": {"caution": ["In this cell, 11% of the volume lies over 2.2 Å from any atom, where silica's cells have under 10%. Such holes can put the density, the conductivity and the dielectric constants far under a dense film's."]}}, "thermal_conductivity": {"method": "Calculated by the harmonic theory of Allen and Feldman, in r²SCAN+rVV10 without spin, by our plane-wave PAW DFT code. That relaxed the cell's atoms again at its volume, to 0.003 eV/Å, and found its force constants by perturbation theory, at 500 eV and Γ. They were interpolated to 4×4×4 wavevectors, with the long-ranged forces of the Born charges. A mode's diffusivity sums its couplings to the others by the heat flux, and we gave that sum's delta function a Gaussian's standard deviation of 1.8 meV, which is four spacings of the lower half of the modes. The modes have Bose–Einstein statistics, and the structure is frozen at every temperature. Anharmonicity, the long free paths of sound waves, any electrons' heat and a film's interfaces are left out.", "known_error": "It usually reads low, and it failed its check on films. For about 55 bulk oxide glasses at room temperature, it gave a median 0.8 of the measured value, and 0.65 to 1.1 for eight in ten. About a quarter of those were measured as diffusivities, which we multiplied by our own heat capacities. For 19 oxide and nitride films the median was 0.8 too, but that range was 0.5 to 1.6, and it predicted the changes between one laboratory's films no better than assuming none. In–Zn and In–Ga–Zn oxides read 0.45 to 0.75, and no oxide of Hf or Zr could be checked. Other temperatures are nearly unchecked, and the cold values can be much lower still, as Si₃N₄'s was at 100 K.", "at_300_k_w_per_m_k": 0.682, "along_x_y_and_z_at_300_k_w_per_m_k": [0.582, 0.562, 0.903], "by_temperature_w_per_m_k": {"100 K": 0.35, "150 K": 0.47, "200 K": 0.559, "250 K": 0.628, "300 K": 0.682, "400 K": 0.764, "500 K": 0.82, "600 K": 0.86}}, "dielectric_response": {"method": "Perturbation theory in r²SCAN+rVV10 by our DFT code, on a shifted 2×2×2 mesh, with the ions' part from the harmonic modes at Γ. One soft mode can dominate that part in a cell.", "known_error": "These weren't themselves checked against measurements. In 356 oxide cells both constants were a median 2% above those of a method in VASP, whose static constant erred by about 25% against measured oxides. That one was 1.6 to 1.8 times too high for five of nine films with much La or Zr, and only 0.4 to 0.6 of the four highest measured constants, those of Nb₂O₅, SrTa₂O₆, LaLuO₃ and a bismuth borate.", "electronic_dielectric_constant": 2.04, "static_dielectric_constant": 3.32, "mean_born_charges_e": {"B": 2.21, "O": -1.54, "Si": 3.2}}, "run_times": ["r²SCAN+rVV10 relaxation, perturbation theory with a field and Allen–Feldman sums in our DFT code (99 atoms): 753 s on 16 vCPUs (AMD EPYC)."]}